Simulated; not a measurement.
{"formula": "Ba3(BO3)Br3", "space_group": "P-1", "property": "electric field gradients and quadrupole couplings", "method": {"name": "r²SCAN+rVV10", "program": "dft", "known_error": "In our tests on 74 crystals, 83 quadrupole couplings of various elements lay typically 10% from the measured ones, and within 25% four times in five, though small ones can be far off."}, "notes": ["The gradients are for atoms at rest. Vzz is the tensor's principal value of largest size. A coupling is the size of eQVzz/h, for the isotope's tabulated quadrupole moment Q (Stone, IAEA, INDC(NDS)-0833, 2021). A site's number counts its element's sites in the structure's order.", "The remaining notes are on the crystal's structure and ground state.", "The gap in r²SCAN+rVV10 is typically 20 to 30% too narrow, by our tests."], "caution": "Some of these results are doubtful; see the notes after them.", "values": {"sites": {"Ba1": {"Vzz_1e21_V_per_m2": 14.5, "asymmetry": 0.23, "isotope": "137Ba", "quadrupole_coupling_size_MHz": 82.8, "highest_NQR_line_MHz": 41.8}, "Ba2": {"Vzz_1e21_V_per_m2": -17.7, "asymmetry": 0.68, "isotope": "137Ba", "quadrupole_coupling_size_MHz": 101, "highest_NQR_line_MHz": 54.4}, "Ba3": {"Vzz_1e21_V_per_m2": 10.3, "asymmetry": 0.95, "isotope": "137Ba", "quadrupole_coupling_size_MHz": 58.6, "highest_NQR_line_MHz": 33.4}, "Ba4": {"Vzz_1e21_V_per_m2": 13.3, "asymmetry": 0.66, "isotope": "137Ba", "quadrupole_coupling_size_MHz": 75.6, "highest_NQR_line_MHz": 40.5}, "Ba5": {"Vzz_1e21_V_per_m2": -24.0, "asymmetry": 0.47, "isotope": "137Ba", "quadrupole_coupling_size_MHz": 137, "highest_NQR_line_MHz": 71.0}, "Ba6": {"Vzz_1e21_V_per_m2": -9.52, "asymmetry": 0.96, "isotope": "137Ba", "quadrupole_coupling_size_MHz": 54.4, "highest_NQR_line_MHz": 31.1}, "B1": {"Vzz_1e21_V_per_m2": 2.58, "asymmetry": 0.04, "isotope": "11B", "quadrupole_coupling_size_MHz": 2.53, "highest_NQR_line_MHz": 1.26}, "B2": {"Vzz_1e21_V_per_m2": 2.61, "asymmetry": 0.01, "isotope": "11B", "quadrupole_coupling_size_MHz": 2.56, "highest_NQR_line_MHz": 1.28}, "O1": {"Vzz_1e21_V_per_m2": -6.23, "asymmetry": 0.38, "isotope": "17O", "quadrupole_coupling_size_MHz": 3.86, "highest_NQR_line_MHz": 1.13}, "O2": {"Vzz_1e21_V_per_m2": -5.89, "asymmetry": 0.52, "isotope": "17O", "quadrupole_coupling_size_MHz": 3.65, "highest_NQR_line_MHz": 1.04}, "O3": {"Vzz_1e21_V_per_m2": -5.3, "asymmetry": 0.74, "isotope": "17O", "quadrupole_coupling_size_MHz": 3.28, "highest_NQR_line_MHz": 0.906}, "O4": {"Vzz_1e21_V_per_m2": -5.91, "asymmetry": 0.46, "isotope": "17O", "quadrupole_coupling_size_MHz": 3.66, "highest_NQR_line_MHz": 1.06}, "O5": {"Vzz_1e21_V_per_m2": -5.38, "asymmetry": 0.69, "isotope": "17O", "quadrupole_coupling_size_MHz": 3.33, "highest_NQR_line_MHz": 0.927}, "O6": {"Vzz_1e21_V_per_m2": -4.65, "asymmetry": 0.7, "isotope": "17O", "quadrupole_coupling_size_MHz": 2.88, "highest_NQR_line_MHz": 0.8}, "Br1": {"Vzz_1e21_V_per_m2": -6.33, "asymmetry": 0.24, "Vzz_axis": "at 82° to its shortest bond (to Ba)", "isotope": "79Br", "quadrupole_coupling_size_MHz": 47.3, "highest_NQR_line_MHz": 23.9}, "Br2": {"Vzz_1e21_V_per_m2": 5.32, "asymmetry": 0.76, "Vzz_axis": "at 49° to its shortest bond (to Ba)", "isotope": "79Br", "quadrupole_coupling_size_MHz": 39.7, "highest_NQR_line_MHz": 21.7}, "Br3": {"Vzz_1e21_V_per_m2": 2.86, "asymmetry": 0.56, "Vzz_axis": "at 72° to its shortest bond (to Ba)", "isotope": "79Br", "quadrupole_coupling_size_MHz": 21.4, "highest_NQR_line_MHz": 11.2}, "Br4": {"Vzz_1e21_V_per_m2": -4.52, "asymmetry": 0.61, "Vzz_axis": "towards a neighbouring O", "isotope": "79Br", "quadrupole_coupling_size_MHz": 33.7, "highest_NQR_line_MHz": 17.9}, "Br5": {"Vzz_1e21_V_per_m2": 4.72, "asymmetry": 0.68, "Vzz_axis": "at 47° to its shortest bond (to Ba)", "isotope": "79Br", "quadrupole_coupling_size_MHz": 35.3, "highest_NQR_line_MHz": 18.9}, "Br6": {"Vzz_1e21_V_per_m2": -3.77, "asymmetry": 0.93, "Vzz_axis": "towards a neighbouring Br", "isotope": "79Br", "quadrupole_coupling_size_MHz": 28.1, "highest_NQR_line_MHz": 16.0}, "Br7": {"Vzz_1e21_V_per_m2": -1.91, "asymmetry": 0.36, "Vzz_axis": "at 49° to its shortest bond (to Ba)", "isotope": "79Br", "quadrupole_coupling_size_MHz": 14.3, "highest_NQR_line_MHz": 7.3}}}, "structure": {"cell": {"a": 9.222, "b": 9.263, "c": 12.924, "alpha": 92.62, "beta": 98.49, "gamma": 116.28}, "sites": [["Ba", "2i", 0.1195, 0.9732, 0.7498], ["Ba", "2i", 0.1398, 0.5044, 0.3936], ["Ba", "2i", 0.2218, 0.4504, 0.0757], ["Ba", "2i", 0.2547, 0.0741, 0.4791], ["Ba", "2i", 0.3271, 0.4882, 0.7343], ["Ba", "2i", 0.3412, 0.0141, 0.1432], ["B", "2i", 0.0766, 0.2566, 0.5515], ["B", "2i", 0.2368, 0.2408, 0.2418], ["O", "2i", 0.0159, 0.1771, 0.4503], ["O", "2i", 0.0774, 0.4032, 0.5768], ["O", "2i", 0.132, 0.311, 0.2395], ["O", "2i", 0.1488, 0.1947, 0.6267], ["O", "2i", 0.1975, 0.094, 0.2806], ["O", "2i", 0.3709, 0.3075, 0.1929], ["Br", "1a", 0, 0, 0], ["Br", "1h", 0.5, 0.5, 0.5], ["Br", "2i", 0.0235, 0.6545, 0.1608], ["Br", "2i", 0.2821, 0.7821, 0.9117], ["Br", "2i", 0.3636, 0.8113, 0.6083], ["Br", "2i", 0.3861, 0.2894, 0.9298], ["Br", "2i", 0.4493, 0.7624, 0.2907]], "relaxed_in": "r²SCAN+rVV10", "starting_structure": "a calculated one from the Materials Project"}, "ground_state": {"method": "r²SCAN+rVV10", "program": "dft", "energy_above_hull_meV_per_atom": 0, "magnetic_order": "none"}, "notes_on_the_results": {"notes": ["By Löwdin's projections, Br1's p orbital along the axis of Vzz holds 1.85 electrons, and the two across it 1.80 each on average; Br2's p orbital along the axis of Vzz holds 1.78 electrons, and the two across it 1.82 each on average; Br5's p orbital along the axis of Vzz holds 1.80 electrons, and the two across it 1.82 each on average. These counts move charge from anions to cations, so they compare only between sites with like neighbours, and to about 0.03 electron. In our tests an imbalance of under 0.2 electron followed the gradient poorly.", "Where the asymmetry is near 1, Vzz's sign and axis say little."]}, "run_times": {"this_property": ["r²SCAN+rVV10 single point with electric field gradients (40 atoms, 48 k-points): 42 s on 16 vCPUs (AMD EPYC).", "r²SCAN+rVV10 single point (40 atoms, 48 k-points): 66 s on 16 vCPUs (AMD EPYC).", "Together these used 29 vCPU-minutes."]}}